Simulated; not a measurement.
{"formula": "Na", "space_group": "Im-3m", "property": "relaxed structure and ground state", "method": {"name": "r²SCAN", "program": "dft", "in_general": "The crystal is relaxed with density functional theory in a plane-wave PAW code, using r²SCAN, a meta-GGA functional, with spin. DFT starts from a learned potential's guess (PET-MAD or PET-OMat) where that lies near the starting structure, and from the starting structure too where the guess goes far. A few collinear magnetic orders are tried wherever a moment survives, and the relaxation keeps the starting symmetry unless such an order lowers it. All this is at 0 K, for perfectly ordered crystals, without zero-point energy, spin–orbit coupling, a Hubbard U or long-range dispersion forces."}, "structure": {"cell": {"a": 4.224}, "sites": [["Na", "2a", 0, 0, 0]], "relaxed_in": "r²SCAN", "starting_structure": "a measured one from the Crystallography Open Database", "before_relaxation": {"space_group": "Im-3m", "cell": {"a": 4.235}, "sites": [["Na", "2a", 0, 0, 0]]}}, "values": {"volume_Å3_per_atom": 37.67, "density_g_per_cm3": 1.01, "formation_energy_eV_per_atom": -0.001, "cohesive_energy_eV_per_atom": 1.08, "band_gap_eV": 0.0, "magnetic_order": "none"}, "measured": ["Measured at 78 K: a = 4.235 Å (Barrett, Acta Crystallographica, 1956; COD 9011002). The relaxed volume is 0.8% smaller."], "notes_on_the_results": {"notes": ["Relaxed Na: space group Im-3m, 1 atom in the primitive cell, 37.67 Å³ per atom, 1.01 g/cm³", "Neighbours: Na has 8 Na at 3.66 Å [cube].", "Formation energy: −0.001 eV per atom, from bcc Na (space group Im-3m).", "Magnetism: no moments survive from a start with parallel spins. The first, coarse run had moments, which died in the relaxation.", "Band gap (r²SCAN): none, so it is a metal. The density of states at the Fermi level, averaged over about 0.1 eV, is 0.45 per eV per atom."]}, "run_times": {"this_calculation": ["r²SCAN single point (1 atom, 6×6×6 k-mesh, spin-polarised): 4 s on 4 vCPUs (AMD EPYC).", "r²SCAN relaxation, 3 runs (1 atom): from 5 s to 7 s (both of those: 14×14×14 k-mesh, spin-polarised, 4 steps) on 4 vCPUs (AMD EPYC), summing to 17 s.", "r²SCAN single point with band energies (1 atom, 11×11×11 k-mesh, bands at 198 k-points): 3 s on 4 vCPUs (Intel Xeon).", "Together these used 96 vCPU-seconds."]}}